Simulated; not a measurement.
{"formula": "LaCoGeSi", "space_group": "P2_1/m", "property": "plasma frequency and Fermi velocity", "method": {"name": "r²SCAN", "program": "The DFT code and BoltzTraP2 26.3.1", "known_error": "In our tests on 28 metals, its plasma frequencies missed the measured ones by 13% in the median and were mostly too high, most of all in the magnets Fe and FeSn, at 1.7 and 2.6 times the measured."}, "notes": ["BoltzTraP2 interpolated the bands from 397 irreducible k-points. The sums over the Fermi surface are at 300 K, without spin–orbit coupling. The plasma frequency is Drude's, unscreened. All electrons are taken to have one mean free path λ, which isn't calculated. Correlations that make electrons heavier are left out.", "These are the figures of the magnetic order that is given, and can change much with that order.", "The remaining notes are on the crystal's structure and ground state.", "r²SCAN puts the magnetic metals Cr, Fe and Co too low in energy beside many of their compounds, so one that has been made can seem unstable, most of all where that element is among its competing phases.", "r²SCAN can give a metal moments that are too large, or that the real one lacks, and can choose the wrong order."], "structure": {"cell": {"a": 4.358, "b": 4.157, "c": 8.414, "beta": 103.87}, "sites": [["La", "2e", 0.117, 0.25, 0.2116], ["Co", "2e", 0.3718, 0.25, 0.6071], ["Ge", "2e", 0.4378, 0.25, 0.9009], ["Si", "2e", 0.8173, 0.25, 0.5021]], "relaxed_in": "r²SCAN", "starting_structure": "a guess, made by putting other elements into another crystal's structure, and relaxing or resizing it with learned potentials"}, "values": {"plasma_frequency_eV": 3.25, "rms_fermi_velocity_1e5_m_per_s": 4.15, "resistivity_times_mean_free_path_1e-16_ohm_m2": 20.4, "lowest_plasma_frequency_eV": 2.64, "highest_plasma_frequency_eV": 3.75, "resistivity_times_mean_free_path_along_best_axis_1e-16_ohm_m2": 15.8, "resistivity_times_mean_free_path_along_worst_axis_1e-16_ohm_m2": 30.0, "spin_polarisation_of_current_percent": 34}, "ground_state": {"method": "r²SCAN", "program": "dft", "energy_above_hull_meV_per_atom": 5, "magnetic_order": "ferromagnetic"}, "notes_on_the_results": {"notes": ["The plasma frequency is 3.75 eV along b, 3.27 at 5° from a and 2.64 at 5° from the normal to the ab plane, with a root mean square of 3.25.", "The resistivity times λ is 15.8 × 10⁻¹⁶ Ω m² along b, 20.0 along a and 30.0 normal to the ab plane, with a harmonic mean of 20.4.", "The mean plasma frequency is 2.66 eV for the majority spin and 1.87 eV for the minority spin, which add in squares. In these sums the two spins have 0.25 and 0.18 states per eV and atom, with root-mean-square velocities of 4.47 and 3.66 × 10⁵ m/s. With one relaxation time, the current's spin polarisation is 34%, in favour of the majority spin."]}, "run_times": {"this_property": ["r²SCAN single point with band energies, 3 runs (8 atoms, 672 k-points, spin-polarised): from 37 s (bands at 153 k-points) to 49 s (bands at 320 k-points) on 16 vCPUs (AMD EPYC), summing to 2.1 min.", "BoltzTraP2, band interpolation and Boltzmann transport, 2 runs (8 atoms, 9 bands): 5 s (153 irreducible k-points) and 7 s (397 irreducible k-points) on 4 vCPUs (Intel Xeon).", "Together these used 34 vCPU-minutes."]}}